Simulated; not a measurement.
{"formula": "UP2O8I", "space_group": "C2/m", "property": "band gap", "method": {"name": "HSE06, without phonons or spin–orbit coupling", "program": "dft", "known_error": "We have no test on such magnets, and in our tests on four magnetic dioxides of actinides HSE06 missed the measured gap by 0.3 eV on average."}, "notes": ["Whether the gap is direct is judged in the zone of the magnetic cell, which is twice as large as the crystal's primitive cell and folds its bands.", "HSE06 with spin–orbit coupling isn't set up here for magnets.", "Spin–orbit coupling, which is left out, splits a partly filled f shell, and may change this gap markedly.", "The remaining notes are on the crystal's structure and ground state.", "A partly filled 5f shell has several states in r²SCAN, and a calculation can end in one that is up to 0.1 eV per atom above the lowest, with another gap and another ranking of the magnetic orders.", "The ground state's moments on uranium are the spins alone, without the orbital moments that spin–orbit coupling brings. The real moments on uranium, and their order, may be quite different, or they may vanish.", "r²SCAN puts the filled 5f levels of uranium too high and the empty ones too low, so the real gap may be much wider than r²SCAN's, as it was by 1.5 to 2 eV in our tests of three dioxides.", "The ground state's two gaps alone don't show whether spin–orbit coupling has inverted the bands.", "r²SCAN can choose the wrong magnetic order, or give one to a crystal that really has none."], "caution": "The crystal's structure or ground state is in some doubt; see the notes after the results.", "structure": {"cell": {"a": 9.611, "b": 5.578, "c": 9.05, "beta": 105.43}, "sites": [["U", "2a", 0, 0, 0], ["P", "4i", 0.289, 0, 0.8005], ["O", "4i", 0.1702, 0, 0.8873], ["O", "4i", 0.2281, 0, 0.6291], ["O", "8j", 0.1149, 0.277, 0.1466], ["I", "2c", 0, 0, 0.5]], "relaxed_in": "r²SCAN", "starting_structure": "a calculated one from the Alexandria database"}, "values": {"band_gap_eV": 2.02, "gap_type": "direct", "least_direct_gap_eV": 2.02, "band_gap_with_spin_orbit_eV": null}, "ground_state": {"method": "r²SCAN", "program": "dft", "energy_above_hull_meV_per_atom": 4, "band_gap_eV": 1.02, "band_gap_with_spin_orbit_eV": 0.73, "magnetic_order": "antiferromagnetic", "kind_of_order_is_decided_in_this_method": false}, "notes_on_the_results": {"notes": ["The remaining notes are on the crystal's structure and ground state.", "The magnetic order is undecided, since the lowest states are too close to rank with confidence.", "The gap depends on the order: in r²SCAN and on the same k-points, another state, with a net moment of 1.0 μB per formula unit, has a gap that is 0.06 eV narrower."]}, "run_times": {"this_property": ["HSE06 single point with band energies, 2 runs (24 atoms, 16 k-points, bands at 4 k-points, spin-polarised): 4.8 to 12 min each on 16 vCPUs.", "PBEsol+U single point, 2 runs (24 atoms, 6 k-points, spin-polarised): 38 to 50 s each on 4 vCPUs (Intel Xeon).", "PBEsol+U search for the lowest filling of the orbitals (24 atoms, 6 k-points, spin-polarised, light settings): 76 s on 4 vCPUs (Intel Xeon).", "Together these used 4.7 vCPU-hours."]}}